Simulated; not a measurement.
{"material": "amorphous SiO₂/largely crystalline HfO₂ with an oxide layer of 50% Ba and 50% Ca", "family": "dipole layers between amorphous silica and largely crystalline hafnia", "design": {"dopant": "Ca", "codopant": "Ba", "share": 50}, "added_cations_1e14_per_cm2": {"Ba": 3.63, "Ca": 3.63}, "method": "Learned potentials made this structure. NEP89 quenched the two films, and PET-MAD relaxed them, and then, with every mass set to 25 u, melted the middle of the stack at 5000 K, held it at 3200 K for 4.5 ps, cooled it to 1400 K in 9 ps and then to 100 K, and relaxed it. r²SCAN at 500 eV (PAW, Γ point, dipole correction) then relaxed it for up to 12 steps, towards 0.12 eV/Å. Atoms tagged 0 stayed where the potentials put them, and those tagged 2 moved as one body. The undoped stacks' and crystalline oxides' values were calculated beforehand in the DFT code, with the same PAW files. A threshold shift is the vacuum step of a blank, which is the same stack with a layer of HfO₂, less this stack's.", "check_against_measurements": "This method missed its check: for six elements, differences between mean shifts were 0.32 V off, where 0.25 was allowed and predicting no change gives 0.44. That supports a large change's direction, and not its size. The other quantities are unchecked. No measured shift was compared for Ba. No measured shift was compared for Ca.", "limits": "There is no silicon channel, gate metal or fixed charge, and the layer was put at the interface by hand. The potentials have no explicit long-range electrostatics. PET-MAD's energies favour large dipoles more than r²SCAN's do, so it probably exaggerates differences between layers. The slab's free faces can set its gap. The melt's height is fixed by an assumed volume for each oxide, which the added thickness mostly repeats.", "note": "This is one small glass. Its step scatters from glass to glass by 0.6 to 1.2 V, depending on the layer, so only the mean of many is a prediction. A state's shares are as the DFT code divides it among the atoms, and another division would give other shares.", "zero_of_the_shifts": "The blank only adds HfO₂ to HfO₂, which should shift nothing, yet its vacuum step lies 0.26 ± 0.05 V from that of the stack with no layer, for an unknown cause. So the zero of these shifts is unsure by about that much, and those from the blank were mostly more negative than the measured ones.", "threshold_shift_of_all_cells_V": {"mean": -1.093, "standard_error": 0.077, "cells": 128, "mean_from_the_stack_with_no_layer": -0.828}, "r2SCAN": {"vacuum_step_hafnia_less_silica_eV": -0.482, "slab_gap_eV": 4.069, "highest_filled_state_shares": {"Si": 0.0, "O": 0.96, "Hf": 0.04, "Ca": 0.0, "Ba": 0.0}, "lowest_empty_state_shares": {"Si": 0.02, "O": 0.51, "Hf": 0.35, "Ca": 0.04, "Ba": 0.08}, "threshold_shift_V": -1.601, "largest_force_left_eV_per_angstrom": 0.044, "dopants": {"Ba": {"effective_coordination_number": 6.77, "oxygen_bond_angstrom": 2.836, "share_of_its_oxygens_on_Si": 0.37, "share_of_its_oxygens_on_Hf": 0.73}, "Ca": {"effective_coordination_number": 4.97, "oxygen_bond_angstrom": 2.362, "share_of_its_oxygens_on_Si": 0.67, "share_of_its_oxygens_on_Hf": 0.5}}, "Si_O_Si_bridges": 41, "oxygens_on_one_Si": 14, "O_O_bonds": 0}, "structure_from_the_learned_potentials": {"cell_angstrom": [10.5, 10.5, 29.0], "elements": "Si Si Si O O Si O Si O O O O O Si O Si O Si O O O Si O O Si O O O O O Si Si Si O Si Si O Si O O O O Si O Si O O O O O Si Si O O O Si Si O O O Si O O Si O O O O O O O O Hf O O O Hf O O O O O O O O O O O Hf Hf O O O O Hf O Hf Hf Hf Hf Hf O O O O Hf O Hf O Hf Hf O O O O Hf O O Hf O Hf Hf Hf O O Hf Hf O Hf Hf O O O O Hf O O O O O O O O O Ca O Ba O Ca O O Ba Ba O Ca O Ca O O Ba", "tags": "1000001001111010101000100000111111001100000110100011111111101111011010001222122122122221111112211121212112121222112111222112211122122121112212211111111111111111", "positions_angstrom": [[4.817, 6.469, 11.855], [4.351, 6.326, 8.806], [2.448, 8.462, 7.958], [2.838, 4.144, 6.118], [7.627, 9.33, 5.26], [5.653, 1.527, 7.707], [5.189, 0.705, 9.034], [7.677, 0.293, 5.954], [6.146, 0.677, 6.388], [1.779, 2.098, 12.455], [3.99, 7.648, 12.55], [4.127, 6.2, 10.4], [3.816, 10.179, 13.284], [7.079, 5.138, 6.06], [8.968, 0.941, 9.639], [1.261, 4.443, 6.367], [1.366, 3.361, 10.258], [0.442, 7.311, 6.308], [3.87, 9.522, 10.802], [1.574, 8.473, 6.574], [0.241, 3.421, 5.566], [9.214, 2.897, 5.883], [7.826, 4.875, 11.792], [8.537, 1.519, 5.224], [8.112, 7.9, 5.89], [5.745, 7.101, 8.648], [7.882, 7.853, 7.511], [10.353, 6.924, 7.759], [9.404, 3.879, 9.931], [9.136, 10.277, 11.995], [0.126, 7.496, 9.293], [9.753, 10.322, 10.541], [7.892, 6.448, 11.499], [0.385, 6.026, 10.077], [7.291, 6.694, 8.5], [4.309, 4.074, 6.796], [6.343, 0.44, 13.38], [5.186, 10.228, 14.231], [3.362, 9.729, 8.306], [4.557, 2.524, 7.108], [8.149, 4.062, 5.498], [8.451, 0.153, 7.372], [8.473, 1.536, 8.24], [8.942, 7.184, 12.429], [3.815, 0.078, 9.597], [7.405, 5.312, 7.652], [1.557, 8.251, 9.275], [3.285, 7.091, 7.872], [7.002, 2.208, 8.31], [9.685, 7.836, 5.456], [3.242, 9.041, 12.239], [8.723, 3.572, 11.402], [8.102, 6.636, 9.879], [1.692, 8.901, 12.526], [7.71, 2.395, 11.692], [7.809, 1.561, 17.05], [1.649, 1.862, 10.83], [9.764, 8.77, 9.891], [0.738, 0.578, 10.518], [4.376, 4.826, 8.231], [0.854, 3.193, 13.347], [4.632, 5.145, 12.75], [6.37, 7.02, 11.787], [0.388, 4.443, 9.509], [0.984, 4.418, 7.987], [3.105, 1.429, 10.211], [4.601, 0.431, 15.54], [9.368, 2.627, 7.48], [4.2, 3.191, 14.796], [7.318, 6.586, 5.325], [1.026, 5.926, 5.73], [5.529, 4.662, 5.87], [9.364, 9.913, 19.376], [3.788, 6.394, 21.954], [6.275, 1.147, 23.713], [3.788, 9.893, 21.956], [3.662, 5.152, 14.612], [6.317, 6.394, 21.756], [1.07, 6.39, 21.777], [0.077, 5.625, 17.357], [6.274, 4.645, 23.711], [3.476, 1.14, 23.774], [2.466, 1.737, 16.865], [8.715, 8.142, 23.777], [1.03, 4.64, 23.733], [6.275, 8.15, 23.706], [9.044, 2.887, 21.962], [7.679, 2.165, 15.585], [6.156, 10.117, 19.451], [10.488, 6.21, 19.335], [10.134, 4.403, 20.102], [8.506, 6.352, 18.95], [4.577, 3.652, 17.888], [6.317, 9.901, 21.752], [2.327, 6.391, 23.357], [7.689, 8.749, 19.619], [9.152, 8.859, 16.312], [1.653, 6.771, 16.551], [10.162, 1.138, 22.257], [4.292, 2.156, 16.454], [7.568, 9.892, 23.341], [10.326, 8.174, 20.135], [1.071, 9.892, 21.776], [3.469, 7.535, 17.208], [5.762, 6.427, 18.154], [2.326, 2.889, 23.356], [4.874, 1.118, 20.07], [10.159, 4.638, 22.259], [7.371, 3.887, 19.343], [7.568, 6.391, 23.344], [2.326, 9.891, 23.357], [9.044, 9.89, 21.96], [7.571, 7.65, 16.326], [0.207, 7.806, 15.517], [6.319, 2.89, 21.754], [5.658, 2.963, 19.495], [2.439, 6.761, 14.73], [6.28, 1.77, 17.742], [7.567, 2.888, 23.343], [3.475, 8.141, 23.773], [4.906, 4.643, 22.238], [3.88, 5.571, 18.28], [6.816, 6.92, 19.767], [1.072, 2.885, 21.775], [3.79, 2.892, 21.958], [5.501, 7.857, 16.457], [8.954, 2.71, 19.722], [2.066, 6.351, 18.917], [4.905, 8.145, 22.235], [4.907, 1.143, 22.237], [8.271, 0.009, 17.442], [1.031, 8.142, 23.734], [8.714, 4.638, 23.775], [5.162, 5.959, 15.628], [10.16, 8.141, 22.259], [4.761, 4.74, 20.09], [7.725, 1.017, 19.839], [5.681, 8.742, 14.629], [1.031, 1.143, 23.734], [8.717, 1.138, 23.776], [5.479, 9.402, 17.76], [9.045, 6.39, 21.965], [3.474, 4.642, 23.772], [0.022, 9.296, 17.834], [0.885, 3.314, 16.735], [2.667, 4.931, 16.615], [5.233, 2.532, 12.161], [9.079, 2.501, 17.715], [0.685, 6.997, 13.245], [0.374, 2.401, 14.673], [1.642, 4.554, 13.639], [1.525, 0.019, 14.784], [7.732, 5.011, 16.768], [9.101, 9.953, 14.748], [8.562, 1.42, 13.648], [10.263, 1.093, 20.071], [7.728, 8.975, 13.167], [5.15, 8.285, 20.151], [9.966, 3.418, 12.479], [2.522, 9.143, 19.474]]}, "structure_after_r2SCAN": {"cell_angstrom": [10.5, 10.5, 29.0], "elements": "Si Si Si O O Si O Si O O O O O Si O Si O Si O O O Si O O Si O O O O O Si Si Si O Si Si O Si O O O O Si O Si O O O O O Si Si O O O Si Si O O O Si O O Si O O O O O O O O Hf O O O Hf O O O O O O O O O O O Hf Hf O O O O Hf O Hf Hf Hf Hf Hf O O O O Hf O Hf O Hf Hf O O O O Hf O O Hf O Hf Hf Hf O O Hf Hf O Hf Hf O O O O Hf O O O O O O O O O Ca O Ba O Ca O O Ba Ba O Ca O Ca O O Ba", "tags": "1000001001111010101000100000111111001100000110100011111111101111011010001222122122122221111112211121212112121222112111222112211122122121112212211111111111111111", "positions_angstrom": [[4.793, 6.476, 11.846], [4.351, 6.326, 8.806], [2.448, 8.462, 7.958], [2.838, 4.144, 6.118], [7.627, 9.33, 5.26], [5.653, 1.527, 7.707], [5.194, 0.699, 9.026], [7.677, 0.293, 5.954], [6.146, 0.677, 6.388], [1.73, 2.077, 12.424], [3.951, 7.646, 12.529], [4.106, 6.199, 10.391], [3.797, 10.176, 13.265], [7.079, 5.138, 6.06], [8.966, 0.938, 9.632], [1.261, 4.443, 6.367], [1.349, 3.347, 10.235], [0.442, 7.311, 6.308], [3.883, 9.522, 10.792], [1.574, 8.473, 6.574], [0.241, 3.421, 5.566], [9.214, 2.897, 5.883], [7.769, 4.858, 11.76], [8.537, 1.519, 5.224], [8.112, 7.9, 5.89], [5.745, 7.101, 8.648], [7.882, 7.853, 7.511], [10.353, 6.924, 7.759], [9.385, 3.885, 9.912], [9.145, 10.259, 11.976], [0.128, 7.488, 9.293], [9.757, 10.313, 10.524], [7.859, 6.435, 11.488], [0.382, 6.018, 10.068], [7.291, 6.694, 8.5], [4.309, 4.074, 6.796], [6.338, 0.41, 13.329], [5.182, 10.206, 14.187], [3.362, 9.729, 8.306], [4.557, 2.524, 7.108], [8.149, 4.062, 5.498], [8.451, 0.153, 7.372], [8.473, 1.536, 8.24], [8.917, 7.149, 12.426], [3.818, 0.079, 9.594], [7.405, 5.312, 7.652], [1.56, 8.24, 9.274], [3.285, 7.091, 7.872], [7.002, 2.208, 8.31], [9.685, 7.836, 5.456], [3.22, 9.047, 12.218], [8.71, 3.579, 11.387], [8.103, 6.636, 9.874], [1.666, 8.924, 12.479], [7.732, 2.376, 11.673], [7.793, 1.55, 17.001], [1.638, 1.849, 10.803], [9.76, 8.767, 9.862], [0.744, 0.56, 10.461], [4.376, 4.826, 8.231], [0.836, 3.192, 13.317], [4.632, 5.15, 12.737], [6.343, 7.024, 11.76], [0.376, 4.439, 9.503], [0.984, 4.418, 7.987], [3.102, 1.429, 10.195], [4.631, 0.414, 15.506], [9.368, 2.627, 7.48], [4.205, 3.172, 14.74], [7.318, 6.586, 5.325], [1.026, 5.926, 5.73], [5.529, 4.662, 5.87], [9.355, 9.898, 19.337], [3.781, 6.378, 21.897], [6.269, 1.132, 23.656], [3.782, 9.878, 21.899], [3.649, 5.144, 14.596], [6.311, 6.378, 21.699], [1.064, 6.374, 21.72], [0.052, 5.613, 17.293], [6.268, 4.629, 23.654], [3.469, 1.124, 23.717], [2.475, 1.741, 16.778], [8.708, 8.126, 23.72], [1.023, 4.625, 23.676], [6.268, 8.134, 23.649], [9.038, 2.871, 21.905], [7.647, 2.127, 15.527], [6.152, 10.099, 19.406], [10.464, 6.195, 19.273], [10.128, 4.385, 20.034], [8.491, 6.332, 18.903], [4.563, 3.642, 17.831], [6.31, 9.885, 21.695], [2.32, 6.375, 23.3], [7.68, 8.725, 19.56], [9.15, 8.862, 16.274], [1.644, 6.769, 16.517], [10.156, 1.123, 22.2], [4.312, 2.147, 16.399], [7.561, 9.876, 23.284], [10.313, 8.157, 20.072], [1.065, 9.876, 21.719], [3.473, 7.534, 17.15], [5.763, 6.425, 18.091], [2.32, 2.874, 23.299], [4.868, 1.1, 20.014], [10.153, 4.623, 22.202], [7.358, 3.863, 19.309], [7.561, 6.376, 23.286], [2.32, 9.875, 23.3], [9.038, 9.874, 21.903], [7.573, 7.65, 16.261], [0.207, 7.818, 15.471], [6.313, 2.874, 21.697], [5.64, 2.956, 19.444], [2.431, 6.754, 14.694], [6.272, 1.772, 17.692], [7.561, 2.872, 23.286], [3.468, 8.125, 23.716], [4.9, 4.628, 22.18], [3.88, 5.563, 18.214], [6.794, 6.903, 19.714], [1.065, 2.869, 21.718], [3.784, 2.876, 21.901], [5.504, 7.857, 16.419], [8.948, 2.697, 19.674], [2.046, 6.351, 18.826], [4.898, 8.129, 22.178], [4.901, 1.128, 22.18], [8.263, 0.003, 17.388], [1.024, 8.127, 23.677], [8.707, 4.622, 23.718], [5.144, 5.938, 15.614], [10.154, 8.126, 22.202], [4.759, 4.753, 20.023], [7.727, 0.99, 19.777], [5.663, 8.711, 14.566], [1.025, 1.127, 23.677], [8.711, 1.122, 23.718], [5.489, 9.393, 17.703], [9.038, 6.375, 21.908], [3.467, 4.627, 23.715], [0.03, 9.31, 17.782], [0.87, 3.302, 16.703], [2.645, 4.922, 16.56], [5.248, 2.544, 12.189], [9.052, 2.496, 17.657], [0.677, 7.026, 13.243], [0.342, 2.392, 14.631], [1.654, 4.531, 13.606], [1.523, 0.018, 14.796], [7.724, 5.007, 16.715], [9.102, 9.95, 14.715], [8.577, 1.405, 13.622], [10.256, 1.082, 20.017], [7.729, 8.963, 13.152], [5.141, 8.263, 20.09], [9.959, 3.488, 12.457], [2.514, 9.157, 19.419]]}, "run_times": ["melt and quench of 2 cells with the learned potential PET-MAD, 64 runs (160 atoms): 1,966 to 6,242 s each on 4 vCPUs (AMD EPYC, Intel Xeon).", "r²SCAN relaxation, 128 runs (160 atoms): 118 to 1,112 s each on 16 vCPUs (AMD EPYC, Intel Xeon).", "HSE06 single point, 4 runs (160 atoms): 519 to 1,405 s each on 16 vCPUs (AMD EPYC, Intel Xeon)."]}